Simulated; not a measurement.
{"formula": "TlRe3Se4Cl2", "space_group": "P-1", "property": "point defect", "of": {"defect": "S on Cl's site", "site": ["Cl", "2i", 0.0848, 0.9218, 0.2414]}, "method": {"name": "HSE06 supercell at one k-point, with the atoms held where r²SCAN+rVV10 left them after a search in PBEsol, and corrected for its size", "program": "VASP 6.6.1, with our DFT code for the band gap and the permittivities, and pydefect 0.10.1 for the correction"}, "notes": ["Charges from +1 to −1 were calculated, in a supercell of 60 atoms whose images lie 11.7 Å apart. There, at one mean-value k-point, away from Γ, VASP relaxed eleven defect structures with PBEsol, and then, with r²SCAN+rVV10, the best at each charge that the defect held. A relaxation stops, often at its first step in the second functional, once it is predicted to gain under 4 meV more in the first or 8 meV in the second, and that gain is counted. One that runs out of steps may have up to 50 meV left. The size correction (after Kumagai and Oba) uses a static permittivity of 10.9 to 14.0 by axis. Of two sites it is on the one that is lowest at a charge of −1, by 0.00 eV in PBEsol. Its other charges were started only there, and on another site its levels may differ.", "Each charge's spin was chosen at a k-point that splits degenerate levels, and in PBEsol unless another came close there, so a higher one may be the true one. Only the nearest neighbours are listed, so longer bonds may be left out.", "The remaining notes are on the crystal's structure and ground state.", "The gap in r²SCAN+rVV10 is typically 20 to 30% too narrow, by our tests."], "caution": "Some of these results are doubtful; see the notes after them.", "structure": {"cell": {"a": 6.592, "b": 8.764, "c": 8.842, "alpha": 84.94, "beta": 82.5, "gamma": 68.87}, "sites": [["Tl", "2i", 0.2012, 0.1311, 0.4672], ["Re", "2i", 0.2757, 0.4204, 0.0244], ["Re", "2i", 0.3221, 0.6839, 0.1047], ["Re", "2i", 0.4068, 0.6032, 0.8158], ["Se", "2i", 0.0209, 0.7152, 0.942], ["Se", "2i", 0.2002, 0.4967, 0.3006], ["Se", "2i", 0.3628, 0.3423, 0.7505], ["Se", "2i", 0.4557, 0.8555, 0.8978], ["Cl", "2i", 0.0848, 0.9218, 0.2414], ["Cl", "2i", 0.2872, 0.7412, 0.5758]], "relaxed_in": "r²SCAN+rVV10", "starting_structure": "a calculated one from the Materials Project"}, "values": {"host_band_gap_eV": 2.19, "stable_charges": null, "transition_levels": null}, "ground_state": {"method": "r²SCAN+rVV10", "program": "our DFT code", "energy_above_hull_meV_per_atom": 0, "magnetic_order": "none"}, "notes_on_the_results": {"notes": ["VASP then ran HSE06 on two of the defect's structures and on the perfect cell, with the atoms held. Those are the states that were stable in r²SCAN or might become so, and the hybrid hasn't tested any other charge. The valence-band top is the perfect cell's highest level, moved by r²SCAN's step from its k-point to the true top, and the gap of 2.2 eV is HSE06's by our DFT code. These values leave out spin–orbit coupling, which narrows the ground state's gap by 0.09 eV.", "A charge of +1 isn't counted, since its last carriers are probably the band's own, which only so small a cell holds near the defect.", "As the Fermi level rises through the gap, the defect's charge seems to go from +1 to −1. (+1/−1) isn't settled: at a charge of 0, the search for a trapped hole found only one that is spread over many atoms, whose depth this method can't give. Whatever that state's energy, the charges +1 and −1 cross 0.49 eV above the valence-band top and 1.70 eV below the conduction-band bottom, so the acceptor level is at least that deep. The charge of +1 may not be stable at all, since the state at a charge of 0 may lie lower.", "Counting from the valence-band top, the study from r²SCAN+rVV10's energies, in the same gap, has (+1/−1) unsettled at 0.36 eV. Not all of that study's levels are settled.", "At a charge of −1, it has 1 Re at 2.37 Å and 2 Tl at 2.81 to 2.86 Å, where Cl had 1 Re at 2.42 Å. At a charge of +1, with two unpaired electrons and 41% of the atoms' spin on one S, it has 1 Re at 2.30 Å, where Cl had 1 Re at 2.42 Å.", "At a charge of +1, HSE06 leaves a force of 0.8 eV/Å, net of any in the perfect cell, on an atom, so that state might gain up to some tenths of an eV by relaxing."], "on_the_method": {"known_error": "Only two deep acceptors' levels were checked, which were 0.06 and 0.13 eV deeper than measured."}}, "run_times": {"this_property": ["Our DFT code, r²SCAN single point (20 atoms, 24 k-points): 24 s on 4 vCPUs (AMD EPYC).", "Our DFT code, r²SCAN single point (20 atoms, 90 k-points): 25 s on 16 vCPUs (AMD EPYC).", "Our DFT code, r²SCAN single point with band energies, 3 runs (20 atoms, 24 k-points): from 10 s (bands at 15 k-points) to 29 s (bands at 118 k-points) on 16 vCPUs, summing to 65 s.", "Our DFT code, r²SCAN single point with band energies (20 atoms, 48 k-points, bands at 4 k-points): 46 s on 4 vCPUs (Intel Xeon 6975P-C).", "Our DFT code, HSE06 single point with band energies (20 atoms, 24 k-points, bands at 5 k-points): 5.7 min on 32 vCPUs (AMD EPYC).", "Our DFT code, r²SCAN DFPT Γ-point phonons, permittivity and Born charges with their ground state (20 atoms, 36 k-points, further k-points of its own for the field's response): 8 s on one H100 GPU.", "pydefect, finite-size charge corrections, 17 runs: 2 to 3 s each on 4 vCPUs (AMD EPYC), summing to 38 s.", "Its runs, timed or not, include those on the perfect crystal, and the semilocal search for the defect's structures."]}}